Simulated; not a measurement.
{"formula": "Mg8Zn2In", "space_group": "C2/m", "property": "optical response and colour of a metal", "method": {"name": "r²SCAN", "program": "dft", "known_error": "In our tests on 21 metals, its reflectance near 633 nm missed the measured one by 4 percentage points in the median, but by 19 to 28 in copper, TiN and AuAl₂, and in an earlier test by 38 in VN."}, "notes": ["The spectrum is that of independent particles, without local fields or spin–orbit coupling. The free electrons' damping isn't calculated, but taken as 0.1 eV. The transitions between bands are smeared by 0.1 eV, and their lifetimes, which would smooth peaks and dips, are left out.", "A reflectance is a flat surface's at normal incidence, and the colour is that of its mirror reflection in daylight. They and ε are means over polarisations. The film is free-standing and has that mean ε, and the sunlight is AM1.5G. The sphere is far smaller than the wavelength, and a value for a range is a mean over photon energy.", "The lowest plasmon is taken as the first energy at which ε₁ rises through zero with an ε₂ under 2, or under 5 if that zero is sharp. The strongest peak of energy loss can lie far higher. Over 8 eV ε₁ often grazes zero, so the plasmon can be many eV wide, and another zero could have counted. Its energy hasn't been tested against measurement."], "values": {"unscreened_plasma_energy_of_free_electrons_eV": 5.65, "least_unscreened_plasma_energy_over_polarisations_eV": 5.39, "polarisation_of_plasmon_and_onset": "in the direction in which the crystal conducts best", "lowest_plasmon_eV": 11.25, "interband_onset_eV": null, "reflectance_percent": {"450 nm": 84, "550 nm": 83, "633 nm": 83, "650 nm": 83}, "permittivity_at_633_nm": {"ε1": -30, "ε2": 20}, "interband_ε2": {"0.5 eV": 149, "0.75 eV": 86, "1 eV": 58, "1.25 eV": 46, "1.5 eV": 38, "2 eV": 18, "3 eV": 5.4, "5 eV": 1.0}, "plasmonic_quality_−ε1/ε2_at_633_nm": 1.5, "colour_CIELAB": {"L*": 93, "a*": 0, "b*": 0, "C*": 0}, "sunlight_absorbed_by_an_opaque_piece_percent": 17, "daylight_through_a_10_nm_film_percent": 18, "width_of_hyperbolic_range_eV": 0.0, "absorption_of_a_small_sphere_in_water_um2_per_um3": {"400 to 700 nm": 7.2, "700 to 1350 nm": 2.0}, "mean_interband_ε2_from_800_to_2500_nm": 69}, "structure": {"cell": {"a": 7.953, "b": 12.493, "c": 5.041, "beta": 108.42}, "sites": [["Mg", "4g", 0, 0.2367, 0], ["Mg", "4i", 0.3937, 0, 0.1989], ["Mg", "8j", 0.2011, 0.123, 0.5977], ["Zn", "4h", 0, 0.309, 0.5], ["In", "2a", 0, 0, 0]], "relaxed_in": "r²SCAN", "starting_structure": "a calculated one from the Alexandria database"}, "ground_state": {"method": "r²SCAN", "program": "dft", "energy_above_hull_meV_per_atom": 68, "magnetic_order": "none"}, "notes_on_the_results": {"notes": ["The free electrons' plasma energy is 5.65 eV (6.1 at 17° from a, 5.5 along b and 5.4 at 35° from c). The plasmon is given for light polarised in the direction in which the crystal conducts best. With the transitions between bands, the lowest plasmon lies at 11.25 eV, where that polarisation's ε₁ rises through zero and ε₂, with the free electrons' part, is 0.18.", "For light polarised in the direction in which the crystal conducts best, the ε₂ of the transitions between bands is already over 1 at 0.3 eV, the lowest energy that is looked at, so no onset is given. A clear window, in which it stays under 1 just above the plasmon, is looked for only where the plasmon lies under 5 eV.", "The absorption of a small sphere of it in water has no strong, clear peak between 0.5 and 5 eV, but rises to 254 μm² per μm³ by 5 eV. The sphere's plasmon needs ε₁ near −3.5 and a small ε₂."]}, "run_times": {"this_property": ["r²SCAN single point with independent-particle optics (11 atoms, 270 k-points, 135-point k-mesh for the optics, 129 bands, k·p interpolation between the k-points): 57 s on 16 vCPUs (Intel Xeon)."]}}